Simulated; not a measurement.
{"material": "amorphous SiO₂/largely crystalline HfO₂ with an oxide layer of 75% Eu and 25% La", "family": "dipole layers between amorphous silica and largely crystalline hafnia", "design": {"dopant": "Eu", "codopant": "La", "share": 25}, "added_cations_1e14_per_cm2": {"Eu": 5.44, "La": 1.81}, "method": "Learned potentials made this structure. NEP89 quenched the two films, and PET-MAD relaxed them, and then, with every mass set to 25 u, melted the middle of the stack at 5000 K, held it at 3200 K for 4.5 ps, cooled it to 1400 K in 9 ps and then to 100 K, and relaxed it. r²SCAN in VASP at 420 eV (PAW, Γ point, dipole correction) then relaxed it for up to 12 steps, towards 0.12 eV/Å. Atoms tagged 0 stayed where the potentials put them, and those tagged 2 moved as one body. A threshold shift is the vacuum step of a blank, which is the same stack with a layer of HfO₂, less this stack's. The learned potential is poor for open 4f shells, so it melted Y in place of Eu, and only the DFT relaxation tells the two apart. There Eu is trivalent, with its 4f electrons held in the core, so their levels are left out of the gap. Our DFT code has no PAW file of Eu, Gd or Yb with 4f in the core, so VASP calculated these cells. The undoped ones are our DFT code's.", "check_against_measurements": "This method missed its check: for six elements, differences between mean shifts were 0.32 V off, where 0.25 was allowed and predicting no change gives 0.44. That supports a large change's direction, and not its size. The other quantities are unchecked. No measured shift was compared for Eu.", "limits": "There is no silicon channel, gate metal or fixed charge, and the layer was put at the interface by hand. The potentials have no explicit long-range electrostatics. PET-MAD's energies favour large dipoles more than r²SCAN's do, so it probably exaggerates differences between layers. The slab's free faces can set its gap. The melt's height is fixed by an assumed volume for each oxide, which the added thickness mostly repeats.", "note": "This is one small glass. Its step scatters from glass to glass by 0.6 to 1.2 V, depending on the layer, so only the mean of many is a prediction. A state's shares are of its weight inside VASP's PAW spheres, and another division would give other shares.", "zero_of_the_shifts": "The blank only adds HfO₂ to HfO₂, which should shift nothing, yet its vacuum step lies 0.26 ± 0.05 V from that of the stack with no layer, for an unknown cause. So the zero of these shifts is unsure by about that much, and those from the blank were mostly more negative than the measured ones.", "threshold_shift_of_all_cells_V": {"mean": -0.453, "standard_error": 0.068, "cells": 128, "mean_from_the_stack_with_no_layer": -0.188}, "r2SCAN": {"vacuum_step_hafnia_less_silica_eV": -0.739, "slab_gap_eV": 4.264, "highest_filled_state_shares": {"O": 0.93, "Si": 0.0, "Hf": 0.06, "La": 0.0, "Eu": 0.01}, "lowest_empty_state_shares": {"O": 0.14, "Si": 0.0, "Hf": 0.85, "La": 0.0, "Eu": 0.02}, "threshold_shift_V": -1.167, "largest_force_left_eV_per_angstrom": 0.288, "dopants": {"Eu": {"effective_coordination_number": 5.19, "oxygen_bond_angstrom": 2.306, "share_of_its_oxygens_on_Si": 0.44, "share_of_its_oxygens_on_Hf": 0.66}, "La": {"effective_coordination_number": 4.89, "oxygen_bond_angstrom": 2.403, "share_of_its_oxygens_on_Si": 0.7, "share_of_its_oxygens_on_Hf": 0.5}}, "Si_O_Si_bridges": 39, "oxygens_on_one_Si": 18, "O_O_bonds": 0}, "structure_from_the_learned_potentials": {"cell_angstrom": [10.5, 10.5, 30.0], "elements": "O O O O O Si O Si O O O O Si O Si O Si O Si O O O O Si O Si Si Si O Si O O O Si O Si Si O Si Si O O Si O O Si O Si O O O O O O O Si Si O O O O Si O O O O O O Si O O Si O Hf O O O O Hf Hf O O Hf O O Hf O O Hf O Hf O O O O O Hf O Hf O O O O O O O Hf O O O Hf Hf Hf O O Hf O Hf Hf O O O Hf Hf Hf O O O O O O Hf Hf Hf O O Hf O O O O O O Hf O O O O O La O Eu Eu Eu O O Eu O O O O La Eu Eu", "tags": "00010111010101100110000000010110111000000010110111001100010111111011110112222121121122112121222212112222122121122112121222111122211211121111121211111111111111111111", "positions_angstrom": [[1.98, 3.914, 8.195], [7.871, 2.614, 8.313], [5.545, 5.747, 6.817], [4.49, 7.87, 10.278], [4.013, 0.08, 6.237], [3.429, 10.086, 16.581], [3.656, 4.831, 10.832], [10.247, 4.374, 12.001], [9.98, 6.447, 5.435], [10.235, 2.746, 12.233], [4.756, 4.007, 8.585], [6.432, 0.886, 12.181], [0.583, 4.335, 8.925], [6.614, 9.276, 10.66], [3.67, 8.632, 11.454], [0.914, 9.46, 9.174], [7.845, 2.907, 6.698], [8.69, 2.808, 15.033], [1.922, 0.11, 9.758], [8.814, 4.104, 6.177], [8.344, 1.584, 5.862], [6.611, 7.559, 8.494], [1.002, 4.284, 5.781], [5.262, 9.753, 6.853], [1.362, 9.98, 6.661], [8.335, 0.04, 6.385], [10.143, 5.045, 6.276], [10.142, 1.313, 11.433], [5.351, 8.254, 6.229], [7.077, 2.655, 14.973], [1.019, 1.184, 10.548], [2.798, 0.661, 8.488], [0.321, 6.482, 15.947], [6.241, 9.811, 12.191], [4.724, 9.308, 12.509], [9.176, 7.733, 6.074], [5.084, 4.227, 7.015], [10.095, 8.07, 7.37], [2.203, 3.553, 6.607], [0.196, 9.522, 7.726], [6.27, 3.27, 6.447], [4.989, 9.603, 8.44], [5.648, 2.278, 12.396], [9.394, 0.018, 7.64], [8.758, 1.612, 10.58], [5.016, 4.312, 10.212], [2.123, 1.965, 6.302], [7.846, 5.505, 10.895], [7.192, 9.165, 13.333], [8.342, 4.424, 9.81], [6.756, 10.362, 6.724], [8.835, 9.25, 5.456], [2.694, 7.757, 12.364], [8.324, 7.021, 10.937], [10.26, 2.956, 9.097], [2.582, 0.539, 6.889], [6.294, 7.138, 6.947], [2.847, 9.914, 10.885], [7.734, 7.048, 6.266], [6.584, 1.176, 15.277], [0.66, 4.987, 13.134], [9.769, 7.415, 15.203], [9.095, 8.573, 16.219], [8.673, 4.848, 12.19], [3.346, 0.483, 15.229], [10.331, 5.324, 7.878], [6.206, 5.389, 10.79], [0.546, 4.837, 10.542], [8.745, 2.875, 9.565], [5.554, 2.934, 10.915], [3.7, 4.014, 6.199], [5.74, 8.563, 9.465], [4.997, 9.819, 17.058], [1.786, 7.392, 23.037], [5.284, 0.708, 24.565], [0.036, 1.022, 22.738], [5.283, 3.516, 24.503], [3.853, 2.811, 16.523], [8.787, 2.141, 23.032], [10.083, 9.858, 17.532], [8.492, 6.812, 14.356], [1.784, 0.709, 24.56], [5.346, 7.21, 17.78], [6.844, 8.276, 18.633], [5.287, 8.769, 24.511], [5.287, 7.393, 23.041], [1.284, 4.132, 18.724], [5.36, 7.553, 20.919], [3.537, 10.057, 24.136], [0.199, 1.372, 18.549], [0.038, 10.059, 24.134], [8.345, 0.331, 17.423], [3.535, 1.023, 22.745], [8.786, 5.956, 24.562], [5.281, 5.955, 24.565], [7.04, 8.801, 22.56], [0.054, 2.101, 15.015], [0.036, 6.275, 22.743], [6.778, 9.071, 20.435], [4.082, 5.656, 17.078], [1.784, 5.955, 24.558], [3.535, 6.276, 22.742], [1.782, 3.516, 24.497], [7.035, 6.276, 22.749], [9.606, 9.728, 19.654], [3.529, 3.545, 22.547], [0.033, 4.805, 24.127], [0.491, 8.06, 18.306], [0.035, 8.796, 22.557], [2.863, 0.498, 17.849], [0.379, 0.636, 20.506], [3.532, 4.806, 24.129], [5.284, 2.141, 23.036], [7.016, 0.521, 19.88], [0.236, 0.307, 15.789], [7.037, 10.059, 24.141], [4.828, 9.982, 20.324], [1.784, 2.14, 23.029], [5.162, 3.965, 17.606], [1.789, 8.767, 24.506], [8.784, 3.517, 24.501], [0.031, 3.547, 22.544], [0.034, 3.845, 20.222], [3.192, 2.662, 14.622], [0.006, 7.838, 20.228], [1.79, 9.781, 20.401], [7.034, 3.55, 22.55], [7.036, 1.026, 22.751], [8.787, 8.768, 24.514], [6.422, 3.93, 15.854], [8.709, 3.789, 19.309], [7.034, 4.806, 24.134], [2.19, 2.537, 17.942], [3.42, 8.557, 20.448], [8.479, 7.627, 20.892], [8.79, 0.71, 24.562], [8.238, 1.758, 18.949], [1.483, 2.286, 20.832], [1.384, 3.007, 16.097], [6.518, 2.514, 18.234], [6.218, 5.527, 18.588], [3.544, 8.799, 22.555], [3.944, 2.927, 18.958], [8.787, 7.395, 23.042], [1.811, 7.273, 20.946], [2.559, 8.752, 16.182], [4.232, 2.0, 13.063], [10.005, 5.801, 20.171], [9.201, 1.93, 20.842], [1.782, 9.831, 13.895], [10.016, 10.478, 12.33], [7.008, 9.648, 15.934], [2.612, 5.542, 12.502], [5.011, 0.946, 18.777], [6.561, 3.184, 13.45], [3.668, 4.553, 14.079], [7.713, 5.616, 20.157], [1.539, 1.741, 13.765], [0.05, 8.262, 14.009], [6.041, 7.46, 15.903], [3.586, 7.782, 18.61], [6.414, 5.794, 14.431], [9.016, 8.385, 12.452], [1.996, 6.769, 17.235]]}, "structure_after_r2SCAN": {"cell_angstrom": [10.5, 10.5, 30.0], "elements": "O O O O O Si O Si O O O O Si O Si O Si O Si O O O O Si O Si Si Si O Si O O O Si O Si Si O Si Si O O Si O O Si O Si O O O O O O O Si Si O O O O Si O O O O O O Si O O Si O Hf O O O O Hf Hf O O Hf O O Hf O O Hf O Hf O O O O O Hf O Hf O O O O O O O Hf O O O Hf Hf Hf O O Hf O Hf Hf O O O Hf Hf Hf O O O O O O Hf Hf Hf O O Hf O O O O O O Hf O O O O O La O Eu Eu Eu O O Eu O O O O La Eu Eu", "tags": "00010111010101100110000000010110111000000010110111001100010111111011110112222121121122112121222212112222122121122112121222111122211211121111121211111111111111111111", "positions_angstrom": [[1.98, 3.914, 8.195], [7.871, 2.614, 8.313], [5.545, 5.747, 6.817], [4.539, 7.881, 10.274], [4.013, 0.08, 6.237], [3.511, 10.234, 16.302], [3.72, 4.766, 10.836], [10.231, 4.346, 12.008], [9.98, 6.447, 5.435], [10.096, 2.709, 12.192], [4.756, 4.007, 8.585], [6.634, 0.925, 12.085], [0.583, 4.335, 8.925], [6.696, 9.297, 10.58], [3.744, 8.663, 11.45], [0.914, 9.46, 9.174], [7.845, 2.907, 6.698], [8.872, 2.941, 14.964], [1.936, 0.11, 9.755], [8.814, 4.104, 6.177], [8.344, 1.584, 5.862], [6.611, 7.559, 8.494], [1.002, 4.284, 5.781], [5.262, 9.753, 6.853], [1.362, 9.98, 6.661], [8.335, 0.04, 6.385], [10.143, 5.045, 6.276], [10.165, 1.281, 11.373], [5.351, 8.254, 6.229], [7.264, 2.839, 14.869], [1.062, 1.223, 10.518], [2.798, 0.661, 8.488], [0.378, 6.526, 15.86], [6.347, 9.869, 12.097], [4.814, 9.435, 12.41], [9.176, 7.733, 6.074], [5.084, 4.227, 7.015], [10.095, 8.07, 7.37], [2.203, 3.553, 6.607], [0.196, 9.522, 7.726], [6.27, 3.27, 6.447], [4.989, 9.603, 8.44], [5.88, 2.336, 12.26], [9.394, 0.018, 7.64], [8.805, 1.464, 10.471], [5.091, 4.323, 10.19], [2.123, 1.965, 6.302], [7.894, 5.538, 10.831], [7.289, 9.201, 13.222], [8.369, 4.323, 9.9], [6.756, 10.362, 6.724], [8.835, 9.25, 5.456], [2.846, 7.754, 12.384], [8.41, 7.028, 10.703], [10.26, 2.956, 9.097], [2.582, 0.539, 6.889], [6.294, 7.138, 6.947], [2.837, 9.894, 10.88], [7.734, 7.048, 6.266], [6.643, 1.427, 15.317], [0.671, 4.665, 13.268], [9.976, 7.53, 15.02], [9.441, 8.861, 15.902], [8.741, 5.018, 12.193], [3.527, 0.658, 14.962], [10.331, 5.324, 7.878], [6.251, 5.455, 10.756], [0.561, 4.822, 10.575], [8.751, 2.799, 9.564], [5.804, 2.972, 10.769], [3.7, 4.014, 6.199], [5.768, 8.573, 9.449], [5.064, 9.841, 16.686], [2.037, 7.892, 22.585], [5.534, 1.209, 24.113], [0.286, 1.522, 22.287], [5.534, 4.016, 24.051], [4.191, 2.949, 16.35], [9.038, 2.642, 22.58], [10.391, 10.241, 17.143], [8.644, 6.997, 14.21], [2.034, 1.209, 24.108], [5.472, 7.547, 17.46], [7.039, 8.716, 18.117], [5.538, 9.269, 24.059], [5.538, 7.893, 22.59], [1.648, 4.585, 18.312], [5.607, 8.011, 20.488], [3.788, 10.558, 23.684], [0.467, 1.778, 18.194], [0.288, 10.56, 23.683], [8.646, 0.651, 17.092], [3.786, 1.523, 22.293], [9.037, 6.457, 24.11], [5.532, 6.455, 24.113], [7.291, 9.301, 22.108], [0.334, 2.593, 14.67], [0.286, 6.775, 22.291], [7.033, 9.468, 19.951], [4.269, 5.928, 16.816], [2.035, 6.456, 24.106], [3.786, 6.776, 22.29], [2.033, 4.016, 24.046], [7.286, 6.777, 22.298], [9.871, 10.161, 19.302], [3.78, 4.046, 22.096], [0.284, 5.305, 23.675], [0.707, 8.46, 17.984], [0.286, 9.296, 22.105], [3.048, 0.745, 17.537], [0.59, 1.054, 20.152], [3.783, 5.306, 23.677], [5.535, 2.642, 22.584], [7.327, 0.89, 19.438], [0.428, 0.73, 15.414], [7.288, 10.559, 23.689], [5.115, 10.385, 19.784], [2.035, 2.641, 22.577], [5.384, 4.314, 17.377], [2.04, 9.267, 24.054], [9.035, 4.018, 24.049], [0.282, 4.047, 22.092], [0.327, 4.296, 19.785], [3.469, 2.735, 14.45], [0.243, 8.286, 19.864], [2.043, 10.271, 20.065], [7.285, 4.05, 22.098], [7.287, 1.527, 22.299], [9.038, 9.268, 24.062], [6.594, 4.189, 15.612], [9.063, 4.2, 18.843], [7.285, 5.307, 23.682], [2.483, 2.8, 17.724], [3.652, 9.064, 20.014], [8.717, 8.037, 20.456], [9.041, 1.21, 24.11], [8.545, 2.153, 18.542], [1.724, 2.73, 20.364], [1.736, 3.251, 15.852], [6.849, 2.969, 17.932], [6.406, 5.898, 18.304], [3.795, 9.3, 22.103], [4.236, 3.235, 18.716], [9.038, 7.895, 22.59], [2.065, 7.748, 20.532], [2.506, 9.02, 15.909], [4.439, 2.1, 12.851], [10.349, 6.226, 19.752], [9.42, 2.381, 20.448], [1.821, 10.047, 13.724], [10.118, 10.471, 12.284], [7.26, 9.754, 15.7], [2.607, 5.537, 12.485], [5.377, 1.268, 18.122], [6.806, 3.226, 13.292], [3.929, 4.664, 13.924], [7.949, 5.94, 19.834], [1.795, 2.028, 13.472], [0.328, 8.179, 13.754], [6.198, 7.626, 15.604], [3.725, 8.082, 18.291], [6.47, 5.975, 14.168], [9.141, 8.372, 12.296], [2.055, 6.741, 17.232]]}, "run_times": ["melt and quench of 2 cells with the learned potential PET-MAD, 64 runs (164 atoms): 1,841 to 7,386 s each on 4 vCPUs (AMD EPYC, Intel Xeon).", "r²SCAN relaxation in VASP, 128 runs (164 atoms): 1,684 to 7,032 s each on 16 vCPUs (AMD EPYC, Intel Xeon).", "HSE06 single point in VASP, 4 runs (164 atoms): 1,469 to 5,395 s each on 16 vCPUs (AMD EPYC, Intel Xeon)."]}